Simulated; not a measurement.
{"formula": "BiIn3S6", "space_group": "P2_1/m", "property": "pair of antisites", "of": {"defect": "Bi and In on each other's sites", "charge": 0}, "method": {"name": "r²SCAN+rVV10 supercell, relaxed in a fixed cell", "program": "dft", "known_error": "It wasn't checked against measurement; in our tests larger cells changed it by up to 0.52 eV, and may change it by more where the two atoms aren't neighbours or leave their sites."}, "notes": ["Two nearby atoms of unlike elements, from among Bi and In, were exchanged in a supercell of 60 atoms that repeats every 10.7 Å, and all atoms were relaxed in the fixed cell.", "Only the neutral defect was calculated, though in a crystal with a gap a charged one may cost less.", "An element's sites are numbered in the order in which the structure lists them.", "The values leave out spin–orbit coupling.", "The remaining notes are on the crystal's structure and ground state.", "Without spin–orbit coupling, the gap in r²SCAN+rVV10 of a compound of Pb, Bi or Po can be far wider than the real one, as it is in PbTe and Bi₂Te₃.", "With spin–orbit coupling a gap in r²SCAN+rVV10 is usually too narrow, so it needn't be nearer the real one than the gap without."], "structure": {"cell": {"a": 10.711, "b": 3.869, "c": 12.47, "beta": 116.81}, "sites": [["Bi", "2e", 0.1004, 0.25, 0.4104], ["In", "2e", 0.2775, 0.25, 0.7884], ["In", "2e", 0.4703, 0.25, 0.3624], ["In", "2e", 0.8807, 0.25, 0.0341], ["S", "2e", 0.0267, 0.25, 0.763], ["S", "2e", 0.1518, 0.25, 0.1072], ["S", "2e", 0.4869, 0.25, 0.7484], ["S", "2e", 0.6606, 0.25, 0.5795], ["S", "2e", 0.664, 0.25, 0.0651], ["S", "2e", 0.8494, 0.25, 0.4053]], "relaxed_in": "r²SCAN+rVV10", "starting_structure": "a calculated one from the Alexandria database"}, "values": {"energy_to_exchange_two_nearby_atoms_eV": 0.66}, "ground_state": {"method": "r²SCAN+rVV10", "program": "dft", "energy_above_hull_meV_per_atom": 25, "magnetic_order": "none"}, "notes_on_the_results": {"notes": ["The cheapest pair is Bi–In2 (4.26 Å), whose exchange takes 0.66 eV.", "The mean distance to the atoms that were nearest to each site goes from 2.78 to 2.58 Å with In on Bi's site (5 S) and from 2.59 to 2.77 Å with Bi on In2's site (5 S).", "The crystal's gap in r²SCAN+rVV10 is 1.88 eV, and the swap leaves no level deep in it, and no free electrons or holes.", "A learned potential (PET-OMat) gave DFT its first guesses, and found no other low minimum by pushing the atoms around this pair, leaving aside any in which it goes back. Also relaxed: Bi–In1 (4.15 Å), 0.06 eV higher; Bi–In2 (4.60 Å), 0.06 eV higher; Bi–In3 (4.20 Å), 0.21 eV higher; Bi–In1 (4.21 Å), 0.24 eV higher."]}, "run_times": {"this_property": ["The learned potential PET-OMat, relaxations of a supercell with an antisite pair (60 atoms, 5 defect positions): 57 s on 16 vCPUs (AMD EPYC).", "r²SCAN+rVV10 relaxation in a fixed cell, 7 runs (60 atoms, 6 k-points): from 26 s (5 steps) to 41 s (9 steps) on 16 vCPUs (AMD EPYC), summing to 3.5 min.", "r²SCAN+rVV10 single point, 17 runs: from 8 s (20 atoms, 48 k-points) to 39 s (60 atoms, 6 k-points, spin-polarised) on 16 vCPUs (AMD EPYC), summing to 8.1 min.", "r²SCAN+rVV10 single point (20 atoms, 18 k-points): 15 s on 4 vCPUs (AMD EPYC).", "Together these used 3.4 vCPU-hours.", "Its runs, timed or not, include those on the perfect crystal."]}}